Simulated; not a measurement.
{"formula": "CaTa4O11", "space_group": "P6_322", "property": "quasiparticle band gap", "method": {"name": "G₀W₀ from r²SCAN, without phonons or spin–orbit coupling, but for the values that name the coupling", "program": "dft", "known_error": "In our tests on 47 oxides of early transition metals, G₀W₀ from r²SCAN was nearly always too wide: by 0.3 eV on average against ten band gaps, and by 1.2 against 37 edges of absorption. With Ti, V or Cr that is probably partly because our basis is incomplete."}, "notes": ["For the gap with spin–orbit coupling, each band edge is moved as the coupling moves it in r²SCAN.", "Excitons absorb light below this gap: by some tens of meV in a covalent semiconductor, by up to several tenths of an eV in an oxide, and by 1 to 4 eV where molecular ions or separate groups, such as NO₂⁻ or VO₄³⁻, hold them.", "The DFT code gives the quasiparticle levels, and our own scripts extrapolate them in plane waves and k-points and interpolate them onto a denser mesh of k-points.", "Coordinates of k are in the reciprocal axes of the conventional cell."], "structure": {"cell": {"a": 6.222, "c": 12.287}, "sites": [["Ca", "2c", "1/3", "2/3", 0.25], ["Ta", "2d", "1/3", "2/3", 0.75], ["Ta", "6g", 0.6414, 0, 0], ["O", "4f", "1/3", "2/3", 0.034], ["O", "6g", 0.2457, 0, 0], ["O", "12i", 0.0545, 0.4343, 0.6557]], "relaxed_in": "r²SCAN", "starting_structure": "a measured one from the Crystallography Open Database"}, "values": {"band_gap_eV": 5.47, "gap_type": "indirect", "valence_top_at": "A", "conduction_bottom_at": "near k = (0.32, 0.32, 0.2)", "least_direct_gap_eV": 5.57, "least_direct_gap_at": "near k = (0, 0, 0.25)", "numerical_error_eV": 0.08, "quasiparticle_weight_at_valence_top": 0.77, "quasiparticle_weight_at_conduction_bottom": 0.8, "gap_between_the_same_states_in_r²SCAN_eV": 4.09, "gap_between_the_same_states_with_bare_exchange_eV": 14.0, "band_gap_with_spin_orbit_eV": 5.26, "least_direct_gap_with_spin_orbit_eV": 5.45}, "measured": ["Measured: band gap 4.4 eV (powder).", "Measured: band gap 4.5 eV (optical transmission)."], "ground_state": {"method": "r²SCAN", "program": "dft", "energy_above_hull_meV_per_atom": 0, "band_gap_eV": 4.09, "band_gap_with_spin_orbit_eV": 3.88, "magnetic_order": "none"}, "notes_on_the_results": {"notes": ["On 18 k-points, with the screening and the empty bands cut off at 100 eV, G₀W₀'s gap is an unconverged 5.10 eV. Extrapolating the mesh, from 4 and 18 points, changes that by −0.01 eV. Extrapolating the basis, by runs with harder PAW files and cutoffs of up to 260 eV on a coarser mesh, and by a remainder that is fitted to higher cutoffs in small cells, changes it by +0.38 eV. The numerical error is about ±0.08 eV, mostly from the basis."]}, "run_times": {"this_property": ["G₀W₀@r²SCAN quasiparticle energies with their ground state, 2 runs (32 atoms, 4 k-points): 39 s (1,063 bands, 100 eV screening cutoff) and 66 s (1,190 bands, 105 eV screening cutoff) on 4 vCPUs.", "G₀W₀@r²SCAN quasiparticle energies with their ground state, 2 runs (32 atoms): 65 s (4 k-points, 2,166 bands, 165 eV screening cutoff) and 2.3 min (18 k-points, 1,063 bands, 100 eV screening cutoff) on 16 vCPUs (AMD EPYC).", "G₀W₀@r²SCAN quasiparticle energies with their ground state (32 atoms, 4 k-points, 4,105 bands, 260 eV screening cutoff): 3.1 min on 60 vCPUs (Intel Xeon).", "r²SCAN single point with band energies, 2 runs (32 atoms, 32 k-points): 24 s (bands at 4 k-points) and 33 s (bands at 2 k-points) on 4 vCPUs.", "r²SCAN+SOC single point with band energies (32 atoms, 32 k-points, with a search for the band edges over many further k-points): 40 s on 16 vCPUs (AMD EPYC).", "Together these used 4.4 vCPU-hours."]}}